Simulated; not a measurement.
{"series": "Ions by the loss of NEtMe from La(NEtMe)2X, in the gas", "what_changes": "the ligand X", "about": "These values are gathered from the members' own records, and the series may have further members that aren't given here. A pair of members is compared in the methods that have both. The methods disagree on it if two put it in opposite orders, each by more than any stated margin, and it's otherwise too close to tell if one is within that margin. Signs are counted likewise. A percentage is null where the mean size is within the margin. Agreement between methods doesn't show that they're right.", "quantities": [{"quantity": "the threshold at 0 K of dissociative attachment, with the electron on what is lost, in eV", "methods_and_checks": ["A threshold is the least energy that an electron has to bring for the parts at rest, with no barrier or resonance calculated, and a negative one means that the step gives out energy. Single points in PySCF, in a triple-zeta basis with diffuse functions (quadruple zeta for CCSD(T)), on ωB97X-D3(BJ) structures, with a shared spin–orbit shift and, unless the value is vertical, zero-point energy. A member may never have been made. Each ion has the lowest form that any start reached. Other isomers weren't searched for, and may lie lower. Thresholds of attachment aren't checked against measurements."], "members": [{"member": "e⁻ + LaH(NEtMe)2 → LaH(NEtMe) + NEtMe⁻ (X = H)", "note": "LaH(NEtMe)2 has 1 further La–H contact at a bonding distance (2.72 Å).", "ωB97M-V": 3.03, "PBE0-D3(BJ)": 2.91, "r²SCAN-D4": 2.78, "B2GP-PLYP-D3(BJ)": 3.01}, {"member": "e⁻ + La(NH2)(NEtMe)2 → La(NH2)(NEtMe) + NEtMe⁻ (X = NH2, amido)", "ωB97M-V": 2.93, "PBE0-D3(BJ)": 2.8, "r²SCAN-D4": 2.7, "B2GP-PLYP-D3(BJ)": 2.93}, {"member": "e⁻ + La(NEtMe)2(OH) → La(NEtMe)(OH) + NEtMe⁻ (X = OH, hydroxo)", "note": "La(NEtMe)2(OH) has 1 further La–C contact at a bonding distance (3.23 Å). La(NEtMe)(OH) has 1 further La–C contact at a bonding distance (3.11 Å).", "ωB97M-V": 2.87, "PBE0-D3(BJ)": 2.73, "r²SCAN-D4": 2.6, "B2GP-PLYP-D3(BJ)": 2.86}], "agreement": {"margin": 0.05, "all methods": {"on_each_member's_sign": {"agree": 3, "disagree": 0}, "on_each_pair's_order": {"agree": 3, "disagree": 0}}, "PBE0-D3(BJ) against ωB97M-V": {"on_each_member's_sign": {"agree": 3, "disagree": 0}, "on_each_pair's_order": {"agree": 3, "disagree": 0}, "mean_difference": -0.13, "mean_absolute_difference_as_percent_of_the_mean_size": 4.4, "mean_absolute_difference_in_changes_between_members_as_percent_of_their_mean_size": 12.5}, "r²SCAN-D4 against ωB97M-V": {"on_each_member's_sign": {"agree": 3, "disagree": 0}, "on_each_pair's_order": {"agree": 3, "disagree": 0}, "mean_difference": -0.25, "mean_absolute_difference_as_percent_of_the_mean_size": 8.5, "mean_absolute_difference_in_changes_between_members_as_percent_of_their_mean_size": 25.0}, "B2GP-PLYP-D3(BJ) against ωB97M-V": {"on_each_member's_sign": {"agree": 3, "disagree": 0}, "on_each_pair's_order": {"agree": 3, "disagree": 0}, "mean_difference": -0.01, "mean_absolute_difference_as_percent_of_the_mean_size": 0.3, "mean_absolute_difference_in_changes_between_members_as_percent_of_their_mean_size": 12.5}}}, {"quantity": "the threshold at 0 K of dissociative ionisation, in eV", "methods_and_checks": ["A threshold is the least energy that an electron has to bring for the parts at rest, with no barrier or resonance calculated, and a negative one means that the step gives out energy. Single points in PySCF, in a triple-zeta basis with diffuse functions (quadruple zeta for CCSD(T)), on ωB97X-D3(BJ) structures, with a shared spin–orbit shift and, unless the value is vertical, zero-point energy. A member may never have been made. Each ion has the lowest form that any start reached. Other isomers weren't searched for, and may lie lower. The check that follows covers only the members that are marked as within it. On 16 measured thresholds of dissociative ionisation (of halomethanes, three hydrides and three carbonyls), ωB97M-V is off by a mean of 0.25 eV (2.1%), which passes the limit of 3% that was set beforehand, as do its trends."], "members": [{"member": "e⁻ + LaH(NEtMe)2 → LaH(NEtMe)⁺ (rearranged) + NEtMe + 2 e⁻ (X = H)", "note": "LaH(NEtMe)2 has 1 further La–H contact at a bonding distance (2.72 Å). LaH(NEtMe)⁺ has 1 new La–C contact at a bonding distance (2.82 Å) and 1 new La–H contact at a bonding distance (2.59 Å). So this value isn't comparable with an intact ion's.", "ωB97M-V": 8.48, "PBE0-D3(BJ)": 8.37, "r²SCAN-D4": 8.27, "B2GP-PLYP-D3(BJ)": 8.54}, {"member": "e⁻ + La(NH2)(NEtMe)2 → La(NH2)(NEtMe)⁺ + NEtMe + 2 e⁻ (X = NH2, amido)", "ωB97M-V": 8.07, "PBE0-D3(BJ)": 7.95, "r²SCAN-D4": 7.85, "B2GP-PLYP-D3(BJ)": 8.16}, {"member": "e⁻ + La(NEtMe)2(OH) → La(NEtMe)(OH)⁺ + NEtMe + 2 e⁻ (X = OH, hydroxo)", "note": "La(NEtMe)2(OH) has 1 further La–C contact at a bonding distance (3.23 Å).", "ωB97M-V": 8.0, "PBE0-D3(BJ)": 7.88, "r²SCAN-D4": 7.78, "B2GP-PLYP-D3(BJ)": 8.08}], "agreement": {"margin": 0.05, "all methods": {"on_each_member's_sign": {"agree": 3, "disagree": 0}, "on_each_pair's_order": {"agree": 3, "disagree": 0}}, "PBE0-D3(BJ) against ωB97M-V": {"on_each_member's_sign": {"agree": 3, "disagree": 0}, "on_each_pair's_order": {"agree": 3, "disagree": 0}, "mean_difference": -0.117, "mean_absolute_difference_as_percent_of_the_mean_size": 1.4, "mean_absolute_difference_in_changes_between_members_as_percent_of_their_mean_size": 2.1}, "r²SCAN-D4 against ωB97M-V": {"on_each_member's_sign": {"agree": 3, "disagree": 0}, "on_each_pair's_order": {"agree": 3, "disagree": 0}, "mean_difference": -0.217, "mean_absolute_difference_as_percent_of_the_mean_size": 2.6, "mean_absolute_difference_in_changes_between_members_as_percent_of_their_mean_size": 2.1}, "B2GP-PLYP-D3(BJ) against ωB97M-V": {"on_each_member's_sign": {"agree": 3, "disagree": 0}, "on_each_pair's_order": {"agree": 3, "disagree": 0}, "mean_difference": 0.0767, "mean_absolute_difference_as_percent_of_the_mean_size": 0.9, "mean_absolute_difference_in_changes_between_members_as_percent_of_their_mean_size": 6.3}}}, {"quantity": "the threshold at 0 K of dissociative attachment, with the electron on what remains, in eV", "methods_and_checks": ["A threshold is the least energy that an electron has to bring for the parts at rest, with no barrier or resonance calculated, and a negative one means that the step gives out energy. Single points in PySCF, in a triple-zeta basis with diffuse functions (quadruple zeta for CCSD(T)), on ωB97X-D3(BJ) structures, with a shared spin–orbit shift and, unless the value is vertical, zero-point energy. A member may never have been made. Each ion has the lowest form that any start reached. Other isomers weren't searched for, and may lie lower. Thresholds of attachment aren't checked against measurements."], "members": [{"member": "e⁻ + LaH(NEtMe)2 → LaH(NEtMe)⁻ + NEtMe (X = H)", "note": "LaH(NEtMe)2 has 1 further La–H contact at a bonding distance (2.72 Å).", "ωB97M-V": 2.95, "PBE0-D3(BJ)": 2.84, "r²SCAN-D4": 2.81, "B2GP-PLYP-D3(BJ)": 2.96}, {"member": "e⁻ + La(NH2)(NEtMe)2 → La(NH2)(NEtMe)⁻ + NEtMe (X = NH2, amido)", "ωB97M-V": 2.89, "PBE0-D3(BJ)": 2.76, "r²SCAN-D4": 2.75, "B2GP-PLYP-D3(BJ)": 2.91}, {"member": "e⁻ + La(NEtMe)2(OH) → La(NEtMe)(OH)⁻ + NEtMe (X = OH, hydroxo)", "note": "La(NEtMe)2(OH) has 1 further La–C contact at a bonding distance (3.23 Å).", "ωB97M-V": 2.82, "PBE0-D3(BJ)": 2.69, "r²SCAN-D4": 2.68, "B2GP-PLYP-D3(BJ)": 2.84}], "agreement": {"margin": 0.05, "all methods": {"on_each_member's_sign": {"agree": 3, "disagree": 0}, "on_each_pair's_order": {"agree": 2, "disagree": 0, "too_close_to_tell": 1}}, "PBE0-D3(BJ) against ωB97M-V": {"on_each_member's_sign": {"agree": 3, "disagree": 0}, "on_each_pair's_order": {"agree": 3, "disagree": 0}, "mean_difference": -0.123, "mean_absolute_difference_as_percent_of_the_mean_size": 4.3, "mean_absolute_difference_in_changes_between_members_as_percent_of_their_mean_size": 15.4}, "r²SCAN-D4 against ωB97M-V": {"on_each_member's_sign": {"agree": 3, "disagree": 0}, "on_each_pair's_order": {"agree": 3, "disagree": 0}, "mean_difference": -0.14, "mean_absolute_difference_as_percent_of_the_mean_size": 4.8, "mean_absolute_difference_in_changes_between_members_as_percent_of_their_mean_size": 0.0}, "B2GP-PLYP-D3(BJ) against ωB97M-V": {"on_each_member's_sign": {"agree": 3, "disagree": 0}, "on_each_pair's_order": {"agree": 2, "disagree": 0, "too_close_to_tell": 1}, "mean_difference": 0.0167, "mean_absolute_difference_as_percent_of_the_mean_size": 0.6, "mean_absolute_difference_in_changes_between_members_as_percent_of_their_mean_size": 7.7}}}]}